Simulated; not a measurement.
{"series": "Ti on Bi's site in different crystals", "what_changes": "the host, in order of its band gap", "about": "These values are gathered from the members' own records, and the series may have further members that aren't given here. A pair of members is compared in the methods that have both. The methods disagree on it if two put it in opposite orders, each by more than any stated margin, and it's otherwise too close to tell if one is within that margin. Signs are counted likewise. A percentage is null where the mean size is within the margin. Agreement between methods doesn't show that they're right.", "quantities": [{"quantity": "the donor level, at which it stops being positive, in eV below the conduction-band bottom", "methods_and_checks": ["Each member is one guest atom in a supercell at one k-point, corrected for the cell's size, and usually by a larger cell in r²SCAN, which in narrow gaps has four. With VASP its structures were searched for in PBEsol and relaxed in r²SCAN, with rVV10 where that is named. The hybrids HSE06 and DD-RSH-CAM, in our DFT code, start mainly from those and from each other's, and r²SCAN's levels are set against HSE06's band edges, so the three aren't independent. Spin–orbit coupling is left out. Where an element has several sites, members may be on different ones. A value that isn't settled is left out, and the members' own records have further doubts. On 104 measured levels r²SCAN was 14% of the gap off on average, which passed our mark. It missed on 3d metals on a site and in Ge. On 105 measured levels HSE06 was 13% of the gap off on average, which passed our mark. It missed on 3d metals on a site, on interstitials and in Ge. On 98 measured levels DD-RSH-CAM was 16% of the gap off on average, which passed our mark. It missed on 3d metals on a site, on interstitials, in Ge, on single acceptors, on interstitial hydrogen and on 3d metals. The tests of the method as it's run here weren't blind: the calculation, and our rules for which values count, were refined after results on those cases had been seen, though nothing was fitted to them. In earlier blind tests against measurement, all three passed our mark on hydrogen and missed it on single donors, and r²SCAN passed it on 3d metals and missed it on single acceptors. A level in the gap is never negative, so the tally of signs says nothing here."], "members": [{"member": "BiSbTe3 (P2/m)", "note": "None was found in DD-RSH-CAM.", "r²SCAN+rVV10": 0.25, "HSE06": 0.57}, {"member": "Bi2Se3 (R-3m)", "note": "A hydrogen-like model gives it in r²SCAN+rVV10.", "r²SCAN+rVV10": 0.0, "HSE06": 0.3, "DD-RSH-CAM": 0.48}, {"member": "Bi2Te3 (R-3m)", "note": "None was found in DD-RSH-CAM.", "r²SCAN+rVV10": 0.32, "HSE06": 0.67}], "agreement": {"margin": 0.05, "all methods": {"on_each_member's_sign": {"agree": 2, "disagree": 0, "too_close_to_tell": 1}, "on_each_pair's_order": {"agree": 3, "disagree": 0}}, "HSE06 against r²SCAN+rVV10": {"on_each_member's_sign": {"agree": 2, "disagree": 0, "too_close_to_tell": 1}, "on_each_pair's_order": {"agree": 3, "disagree": 0}, "mean_difference": 0.323, "mean_absolute_difference_as_percent_of_the_mean_size": 170.2, "mean_absolute_difference_in_changes_between_members_as_percent_of_their_mean_size": 15.6}}}, {"quantity": "the acceptor level, at which it turns negative, in eV above the valence-band top", "methods_and_checks": ["Each member is one guest atom in a supercell at one k-point, corrected for the cell's size, and usually by a larger cell in r²SCAN, which in narrow gaps has four. With VASP its structures were searched for in PBEsol and relaxed in r²SCAN, with rVV10 where that is named. The hybrids HSE06 and DD-RSH-CAM, in our DFT code, start mainly from those and from each other's, and r²SCAN's levels are set against HSE06's band edges, so the three aren't independent. Spin–orbit coupling is left out. Where an element has several sites, members may be on different ones. A value that isn't settled is left out, and the members' own records have further doubts. On 104 measured levels r²SCAN was 14% of the gap off on average, which passed our mark. It missed on 3d metals on a site and in Ge. On 105 measured levels HSE06 was 13% of the gap off on average, which passed our mark. It missed on 3d metals on a site, on interstitials and in Ge. On 98 measured levels DD-RSH-CAM was 16% of the gap off on average, which passed our mark. It missed on 3d metals on a site, on interstitials, in Ge, on single acceptors, on interstitial hydrogen and on 3d metals. The tests of the method as it's run here weren't blind: the calculation, and our rules for which values count, were refined after results on those cases had been seen, though nothing was fitted to them. In earlier blind tests against measurement, all three passed our mark on hydrogen and missed it on single donors, and r²SCAN passed it on 3d metals and missed it on single acceptors. A level in the gap is never negative, so the tally of signs says nothing here."], "members": [{"member": "BiSbTe3 (P2/m)", "note": "None was found in r²SCAN+rVV10.", "HSE06": 0.62, "DD-RSH-CAM": 0.44}, {"member": "Bi2Se3 (R-3m)", "note": "None is counted, though there may be one, in each method."}, {"member": "Bi2Te3 (R-3m)", "note": "None was found in r²SCAN+rVV10 and HSE06.", "DD-RSH-CAM": 0.65}]}, {"quantity": "formation energy from the elements at 0 K, with the Fermi level in mid-gap, in eV", "methods_and_checks": ["The guest comes from its element at 0 K, and any atom that it replaces returns to its own, so no compound limits their chemical potentials. The Fermi level is in the middle of HSE06's gap, and each method has its own lowest charge there. The elements have r²SCAN's structures and magnetic orders in each method, but for weak moments and moves worth under 0.05 eV, and any change that r²SCAN found in a larger supercell is added in each. Unless it's noted otherwise, the r²SCAN and rev-vdW-DF2 values are VASP's, shifted by our DFT code's difference from it on single points in r²SCAN. The HSE06 value comes from the same code and supercells as its levels, with no dispersion forces. The rev-vdW-DF2 value comes from single points in VASP on r²SCAN's structures and spins, at each charge within 0.5 eV of the lowest in r²SCAN. HSE06's and rev-vdW-DF2's formation energies haven't been checked against measurements."], "members": [{"member": "BiSbTe3 (P2/m)", "note": "The charge in mid-gap is +1 in r²SCAN+rVV10, 0 in HSE06, +1 in rev-vdW-DF2. HSE06's value rests on elemental Ti, and a hybrid is poorly suited to a metal with partly filled d bands.", "r²SCAN+rVV10": -1.16, "HSE06": -1.52, "rev-vdW-DF2": -0.9}, {"member": "Bi2Se3 (R-3m)", "note": "HSE06's value rests on elemental Ti, and a hybrid is poorly suited to a metal with partly filled d bands.", "r²SCAN+rVV10": -2.13, "HSE06": -2.35, "rev-vdW-DF2": -1.9}, {"member": "Bi2Te3 (R-3m)", "note": "The charge in mid-gap is +1 in r²SCAN+rVV10, 0 in HSE06, +1 in rev-vdW-DF2. HSE06's value rests on elemental Ti, and a hybrid is poorly suited to a metal with partly filled d bands.", "r²SCAN+rVV10": -1.08, "HSE06": -1.44, "rev-vdW-DF2": -0.75}], "agreement": {"margin": 0.1, "all methods": {"on_each_member's_sign": {"agree": 3, "disagree": 0}, "on_each_pair's_order": {"agree": 2, "disagree": 0, "too_close_to_tell": 1}}, "HSE06 against r²SCAN+rVV10": {"on_each_member's_sign": {"agree": 3, "disagree": 0}, "on_each_pair's_order": {"agree": 2, "disagree": 0, "too_close_to_tell": 1}, "mean_difference": -0.313, "mean_absolute_difference_as_percent_of_the_mean_size": 21.5, "mean_absolute_difference_in_changes_between_members_as_percent_of_their_mean_size": 13.3}, "rev-vdW-DF2 against r²SCAN+rVV10": {"on_each_member's_sign": {"agree": 3, "disagree": 0}, "on_each_pair's_order": {"agree": 2, "disagree": 0, "too_close_to_tell": 1}, "mean_difference": 0.273, "mean_absolute_difference_as_percent_of_the_mean_size": 18.8, "mean_absolute_difference_in_changes_between_members_as_percent_of_their_mean_size": 9.5}}}]}